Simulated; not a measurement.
{"formula": "SrLaVO4", "space_group": "I4mm", "property": "lattice thermal conductivity", "of": {"temperature_K": 300}, "method": {"name": "harmonic phonons by finite displacements in r²SCAN+U", "program": "Our DFT code for the forces and phonopy 4.13 for the interpolation, with our own scripts for the force constants and sums", "known_error": "In our tests of r²SCAN, 11 of 136 crystals with a measured structure had an imaginary mode, and in 7 crystals whose lowest mode was at 20i to 73i cm⁻¹, VASP's lay within 9 cm⁻¹ of it."}, "notes": ["Its magnetic state has less symmetry than its space group, as has any distortion that comes with it, which can split modes, and where it makes two kinds of one named point, the softer is listed.", "Wavevectors q are in the reciprocal axes of the conventional cell.", "The remaining notes are on the crystal's structure and ground state.", "In our tests on oxides, the gap in r²SCAN with a U missed measured ones by 0.5 eV on average, and was about as often too wide as too narrow.", "r²SCAN+U can choose the wrong magnetic order, or give one to a crystal that really has none."], "structure": {"cell": {"a": 3.867, "c": 12.682}, "sites": [["Sr", "2a", 0, 0, 0], ["La", "2a", 0, 0, 0.2878], ["V", "2a", 0, 0, 0.6411], ["O", "2a", 0, 0, 0.47], ["O", "2a", 0, 0, 0.8088], ["O", "4b", 0, 0.5, 0.147]], "relaxed_in": "r²SCAN+U (U = 1 eV on V)", "starting_structure": "a calculated one from the Materials Project"}, "values": {"conductivity_W_per_m_K": null}, "ground_state": {"method": "r²SCAN+U", "program": "our DFT code", "energy_above_hull_meV_per_atom": 0, "magnetic_order": "antiferromagnetic"}, "notes_on_the_results": {"notes": ["No conductivity was calculated, since the Boltzmann equation needs every phonon to be real.", "There are imaginary modes at 2 of the 5 wavevectors that were calculated. The lowest calculated mode is 67i cm⁻¹ at q = (1/2, 1/2, 0). It has 66% of its kinetic energy on O and 29% on La. O moves furthest. So the crystal would distort at 0 K, unless zero-point motion prevents it. Heat can make such a structure stable, which harmonic phonons can't show."]}, "run_times": {"this_property": ["Our DFT code, r²SCAN+U single point, 57 runs (spin-polarised): from 23 s (14 atoms, 256 k-points) to 4.6 min (28 atoms, 128 k-points) on 16 vCPUs, summing to 2.2 h.", "Our DFT code, PBEsol+U single point, 6 runs (14 atoms, spin-polarised): from 13 s (36 k-points, light settings) to 2.8 min (75 k-points) on 4 vCPUs (AMD EPYC), summing to 4.8 min.", "Our DFT code, PBEsol+U search for the lowest filling of the orbitals, 2 runs (14 atoms, 3×3×3 k-mesh, spin-polarised, light settings): 7 s to 2.9 min each on 4 vCPUs (AMD EPYC).", "Our DFT code, PBEsol+U relaxation (14 atoms, 120 k-points, spin-polarised, 6 steps): 18 s on 16 vCPUs (AMD EPYC).", "Our DFT code, PBEsol+U single point with band energies (14 atoms, 200 k-points, bands at 133 k-points, spin-polarised): 29 s on 16 vCPUs (AMD EPYC).", "Our DFT code, PBEsol+U single point with band energies (14 atoms, 200 k-points, bands at 8 k-points, spin-polarised): 30 s on 4 vCPUs (AMD EPYC).", "Our DFT code, PBEsol+U DFPT permittivity and Born charges with their ground state (14 atoms, 200 k-points, 800-point k-mesh for the field's response in a reduced basis, 1,120-point k-mesh for the sum of the electric susceptibility, spin-polarised): 6.6 min on 16 vCPUs (AMD EPYC).", "phonopy, phonon spectrum and thermal properties from given force constants (7 atoms): 3 s on 4 vCPUs (AMD EPYC).", "phonopy, phonon density of states from given force constants (7 atoms): 2 s on 4 vCPUs (AMD EPYC).", "Together these used 38 vCPU-hours."]}}